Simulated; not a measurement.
{"formula": "LiHgI", "space_group": "Cmcm", "property": "electric field gradients and quadrupole couplings", "method": {"name": "r²SCAN+rVV10", "program": "dft", "known_error": "These runs use's own PAW data, which differ from the ground state's."}, "notes": ["The gradients are for atoms at rest. Vzz is the tensor's principal value of largest size. A coupling is the size of eQVzz/h, for the isotope's tabulated quadrupole moment Q (Stone, IAEA, INDC(NDS)-0833, 2021).", "Spin–orbit coupling is left out, which can move the gradients at and beside Hg and I. In our tests it moved some heavy elements' by next to nothing, and Bi's in Bi₂Se₃ by over half.", "We haven't compared a gradient at Hg with measurement, so the known error doesn't cover it.", "The remaining notes are on the crystal's structure and ground state.", "The gap in r²SCAN+rVV10 is typically 20 to 30% too narrow, by our tests."], "caution": "Some of these results are doubtful; see the notes after them.", "structure": {"cell": {"a": 4.238, "b": 17.231, "c": 5.69}, "sites": [["Li", "4c", 0, 0.2155, 0.25], ["Hg", "4c", 0, 0.0363, 0.25], ["I", "4c", 0, 0.8174, 0.25]], "relaxed_in": "r²SCAN+rVV10", "starting_structure": "a calculated one from the Alexandria database"}, "values": {"sites": {"Li": {"Vzz_1e21_V_per_m2": 0.019, "asymmetry": 0.01, "isotope": "7Li", "quadrupole_coupling_size_MHz": 0.018, "highest_NQR_line_MHz": 0.009}, "Hg": {"Vzz_1e21_V_per_m2": -12.5, "asymmetry": 0.89, "Vzz_axis": "along c", "isotope": "201Hg", "quadrupole_coupling_size_MHz": 117, "highest_NQR_line_MHz": 65.8}, "I": {"Vzz_1e21_V_per_m2": 7.46, "asymmetry": 0.83, "isotope": "127I", "quadrupole_coupling_size_MHz": 124, "highest_NQR_line_MHz": 33.8}}}, "ground_state": {"method": "r²SCAN+rVV10", "program": "dft", "energy_above_hull_meV_per_atom": 178, "magnetic_order": "none"}, "notes_on_the_results": {"notes": ["Where the asymmetry is near 1, Vzz's sign and axis say little.", "The remaining notes are on the crystal's structure and ground state.", "The crystal's relaxation moved far from the starting structure.", "The crystal's strongest bonds, judged by their lengths, formed layers before its relaxation, and now form a three-dimensional network."]}, "run_times": {"this_property": ["r²SCAN+rVV10 single point with electric field gradients (6 atoms, 216 k-points): 10 s on 4 vCPUs (Intel Xeon)."]}}